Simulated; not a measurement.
{"property": "adsorption energy", "adsorbate": "AlCl3", "adsorbate_name": "aluminium trichloride", "adsorbate_formula": "AlCl3", "surface": "bare Al(111)", "series": ["Adsorption of the methylaluminium chlorides on bare Al(111), changing the number of Cl", "Adsorption of compounds of Al on bare Al(111), changing the ligands", "Adsorption of AlCl3 on the close-packed faces of bare metals, changing the metal"], "definition": "The energy of the slab with one adsorbate, less those of the relaxed clean slab and the free adsorbate, so that a negative one means binding. It has no zero-point, thermal or spin–orbit term.", "method": "Plane-wave PAW DFT, with a dipole correction and Gaussian smearing of 0.2 eV, extrapolated to none. r²SCAN+rVV10 relaxed the slabs at a cutoff of 570 eV with a shifted 2×2 mesh, and their energies are single points with a Γ-centred 3×3 mesh. rev-vdW-DF2 and vdW-DF2 each relaxed the lowest structure and its references again, with no search of its own (so a looser form may be lower in it) and with the slab scaled to its own lattice, at 510 eV (570 for vdW-DF2). The free adsorbate is in a box, at Γ with 0.01 eV of smearing. The DFT code's cutoffs are the middle of a smooth edge, and its single points have its search for lower electronic states. The slab's runs have no spin.", "slab": "The slab was cut from the bulk crystal, with 4 atomic layers. The lowest 2 are held at the bulk's places. Its cell has 64 Al, and one adsorbate on one side, which is 0.91 per nm².", "search": "The learned potential PET-MAD with D3 and another learned potential proposed poses from 208 starts and 48 further moves. DFT took a few steps in 10 trials, and went on to relax 4. The search was for the whole molecule, and didn't look for its reactions, whose products may lie much lower. Starts were put in contact, so a barrier may lie between the gas and a structure here.", "known_errors": "Against 16 measured energies of NH₃ and small organic molecules on Cu, Ag, Au and Pt, r²SCAN+rVV10 failed our check. It missed them by 0.22 eV on average (31% of their mean), always binding too strongly, and changes between like cases by 0.22 eV (42%). The other methods' errors in the energies were 11% in rev-vdW-DF2, 34% in vdW-DF2 and 55% in RPBE (4 cases). None of those adsorbates had Al or Cl. Against the RPA on its own structures, on Cu, Ru, Mo and TiN, r²SCAN+rVV10 bound molecules more strongly by 0.42 eV on average (44%, in 38 cases), and atoms and radicals by 0.45 eV (12%, in 17). rev-vdW-DF2 did so by 21% and 13%. In 70 random cases, two searches that were at least as thorough as this one differed by over 0.05 eV in five (by up to 1.2 eV, or about 50%), and in a sixth only one of them found a minimum with the molecule whole. So a lower structure is missed in a few per cent or more. In 25 cases, 1.3 to 2 times the area moved the energy by 0.02 eV on average (1%), and 0.19 at most. On ten metallic faces two more held layers moved CO's and O's energies by 0.06 eV on average (2%), and by 0.13 at most.", "notes": ["The energies count from a single molecule, but its vapour can be largely dimers or larger clusters, from which it would bind less strongly."], "adsorption_energy_eV": {"r²SCAN+rVV10": -1.22, "rev-vdW-DF2": -1.3, "vdW-DF2": -0.98}, "agreement": "The 3 functionals agree on the sign. They span 0.32 eV, or 26% of r²SCAN+rVV10's value.", "the_same_from_half_of_Al2Cl6_eV": {"r²SCAN+rVV10": -0.5, "rev-vdW-DF2": -0.67, "vdW-DF2": -0.49}, "log10_of_the_desorption_rate_per_s": {"about": "Only an estimate, which takes the binding energy for the barrier. Its prefactor of 1e16 per second is assumed, and could be off by two or three powers of ten. Each 0.1 eV of error in the energy is about another, and r²SCAN+rVV10 mostly binds too strongly, so the true rate is probably higher, and may lie outside the range. A reaction may come first.", "150 °C": {"r²SCAN+rVV10": 1, "range_over_the_functionals": [1, 4]}, "300 °C": {"r²SCAN+rVV10": 5, "range_over_the_functionals": [5, 7]}}, "in_r²SCAN+rVV10": {"geometry": {"about": "A bond here is a distance within 0.4 Å of the sum of two covalent radii, or 0.3 Å with H.", "binding": "Its Al is bonded to 1 Al of the surface; 2 of its Cl are each bonded to 1 Al of the surface.", "bonds_to_the_surface": {"adsorbate Al (which had bonds to 3 Cl) to surface Al": {"ang": [2.59], "bond_index_ICOBI": [0.58]}, "adsorbate Cl (which had bonds to 1 Al) to surface Al": {"ang": [2.53, 2.53], "bond_index_ICOBI": [0.35, 0.35]}}, "height_of_its_lowest_Al_over_the_outermost_Al_ang": 2.52, "its_most_changed_bonds_free_and_adsorbed_ang": {"Al–Cl": [[2.066, 2.238], [2.066, 2.238], [2.066, 2.105]]}, "angles_free_and_adsorbed_deg": {"at its bonded Al": [[120.0, 120.0, 120.0], [98.4, 110.7, 110.8]]}, "largest_move_in_the_slab_but_for_H_ang": {"Al": 0.17}, "shortest_distance_to_its_periodic_images_ang": 7.89}, "parts_of_the_energy_eV": {"straining_the_slab": 0.1, "straining_the_adsorbate": 1.43, "joining_the_two_in_those_shapes": -2.75}, "rVV10's_term_within_the_whole_eV": -0.31, "bader_charges_e": {"warning": "Some basins in these runs were ill defined or lay off the nuclei, so these charges are less sure than usual.", "net_on_the_adsorbate's_atoms": -1.08, "at_its_closest_bonds_before_and_after": {"adsorbate Al (which had bonds to 3 Cl)": [2.44, 1.52], "adsorbate Cl (which had bonds to 1 Al)": [-0.81, -0.88], "surface Al": [0.01, 0.29]}}, "dipole_of_the_free_adsorbate_debye": 0.0, "work_function_clean_and_covered_eV": [4.17, 4.87], "vibrations": {"about": "Harmonic and unscaled. The slab is fixed but for atoms bonded to the adsorbate (unless 6.5 or more times as heavy as their partner), so some modes are partly the slab's. The zero-point change is with all of it fixed. The adsorbed list has only modes with over 12% of their kinetic energy on the adsorbate, so it may lack the Al–Cl stretching against the surface, in which mostly the slab's lighter atom moves. Modes against the surface are rough, and those under 100 cm⁻¹ aren't listed.", "free_per_cm": [626, 624, 385, 200, 146, 145], "adsorbed_per_cm": [531, 385, 372, 299, 206, 155, 147, 135, 124], "change_of_zero_point_energy_on_adsorption_eV": 0.01}, "structure": {"about": "In Å, from the slab's nearest atom, with z along the outward normal.", "cell_ang": [[11.281, 0.0, 0.0], [-5.641, 9.77, 0.0], [0.0, 0.0, 28.0]], "adsorbate": ["Al -2.09 -0.46 2.35", "Cl 0.01 0.28 2.52", "Cl -1.69 -2.65 2.52", "Cl -3.25 0.22 3.97"], "nearest_atoms_of_the_slab": ["Al 0.00 0.00 0.00", "Al -1.44 -2.50 0.00", "Al -2.87 -0.01 -0.09", "Al 1.38 2.44 -0.25", "Al -2.87 -4.92 -0.25", "Al -4.29 -2.47 -0.21", "Al -1.45 2.45 -0.21", "Al 2.80 -0.02 -0.20", "Al -0.02 -4.92 -0.20", "Al 1.37 -2.46 -0.20"]}}, "as_the_other_functionals_relaxed_it": {"rev-vdW-DF2": {"lattice_longer_by_percent": 1.3, "bond_from_its_Al_to_Al_ang": 2.6}, "vdW-DF2": {"lattice_longer_by_percent": 2.6, "binding": "Its Al is bonded to 1 Al of the surface; 1 of its Cl is bonded to 1 Al of the surface.", "bond_from_its_Al_to_Al_ang": 2.62}}, "orbital_levels_from_the_vacuum_eV": {"about": "An empty level within 1.2 eV of the vacuum is left out.", "r²SCAN+rVV10": {"free_adsorbate": {"highest_filled": -8.32, "lowest_empty": -1.8}}}, "runs_below": "They are those on the slab with its adsorbate, and any that ran out of memory. The references' had like inputs, and are left out with their warnings. The first steps were stopped after six on purpose, which the DFT code can call a failure.", "run_times": ["relaxations with a learned potential, and not DFT (68 atoms): 16 s on one shared H100.", "search for poses with the learned potential PET-MAD-S 1.6.0 and D3 (68 atoms): 497 s on 16 vCPUs (AMD EPYC).", "r²SCAN+rVV10 first steps from several poses in the DFT code, 3 runs (68 atoms): 161 to 360 s each on 8 vCPUs (AMD EPYC).", "r²SCAN+rVV10 relaxation, 3 runs (68 atoms): 50 to 237 s each on 8 vCPUs (AMD EPYC).", "r²SCAN+rVV10 forces at displaced structures, for vibrations, in the DFT code (68 atoms): 976 s on 8 vCPUs (AMD EPYC).", "r²SCAN+rVV10 single point, 2 runs (68 atoms): 38 to 145 s each on 8 vCPUs (AMD EPYC).", "rev-vdW-DF2 relaxation (68 atoms): 201 s on 8 vCPUs (Intel Xeon).", "rev-vdW-DF2 single point (68 atoms): 48 s on 8 vCPUs (Intel Xeon).", "vdW-DF2 relaxation (68 atoms): 225 s on 8 vCPUs (AMD EPYC).", "vdW-DF2 single point (68 atoms): 38 s on 8 vCPUs (AMD EPYC)."]}